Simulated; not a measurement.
{"formula": "CaNiGe", "space_group": "C2/m", "property": "optical response and colour of a metal", "method": {"name": "r²SCAN", "program": "dft", "known_error": "In our tests on 21 metals, its reflectance near 633 nm missed the measured one by 4 percentage points in the median, but by 19 to 28 in copper, TiN and AuAl₂, and in an earlier test by 38 in VN."}, "notes": ["The spectrum is that of independent particles, without local fields or spin–orbit coupling. The free electrons' damping isn't calculated, but taken as 0.1 eV. The transitions between bands are smeared by 0.1 eV, and their lifetimes, which would smooth peaks and dips, are left out.", "A reflectance is a flat surface's at normal incidence, and the colour is that of its mirror reflection in daylight. They and ε are means over polarisations. The film is free-standing and has that mean ε, and the sunlight is AM1.5G. The sphere is far smaller than the wavelength, and a value for a range is a mean over photon energy.", "The lowest plasmon is taken as the first energy at which ε₁ rises through zero with an ε₂ under 2, or under 5 if that zero is sharp. The strongest peak of energy loss can lie far higher. Over 8 eV ε₁ often grazes zero, so the plasmon can be many eV wide, and another zero could have counted. Its energy hasn't been tested against measurement."], "values": {"unscreened_plasma_energy_of_free_electrons_eV": 3.4, "least_unscreened_plasma_energy_over_polarisations_eV": 2.67, "polarisation_of_plasmon_and_onset": "in the direction in which the crystal conducts best", "lowest_plasmon_eV": 13.51, "interband_onset_eV": null, "reflectance_percent": {"450 nm": 39, "550 nm": 45, "633 nm": 53, "650 nm": 55}, "permittivity_at_633_nm": {"ε1": -4.5, "ε2": 12}, "interband_ε2": {"0.5 eV": 42, "0.75 eV": 30, "1 eV": 26, "1.25 eV": 23, "1.5 eV": 21, "2 eV": 11, "3 eV": 8.0, "5 eV": 5.8}, "plasmonic_quality_−ε1/ε2_at_633_nm": 0.38, "colour_CIELAB": {"L*": 74, "a*": 4, "b*": 8, "C*": 9}, "sunlight_absorbed_by_an_opaque_piece_percent": 47, "daylight_through_a_10_nm_film_percent": 41, "width_of_hyperbolic_range_eV": 0.0, "absorption_of_a_small_sphere_in_water_um2_per_um3": {"400 to 700 nm": 24, "700 to 1350 nm": 6.6}, "mean_interband_ε2_from_800_to_2500_nm": 27}, "structure": {"cell": {"a": 11.152, "b": 4.106, "c": 5.364, "beta": 103.74}, "sites": [["Ca", "4i", 0.1097, 0, 0.3089], ["Ni", "4i", 0.2025, 0, 0.8717], ["Ge", "4i", 0.3868, 0, 0.1987]], "relaxed_in": "r²SCAN", "starting_structure": "a calculated one from the Alexandria database"}, "ground_state": {"method": "r²SCAN", "program": "dft", "energy_above_hull_meV_per_atom": 21, "magnetic_order": "none"}, "notes_on_the_results": {"notes": ["The free electrons' plasma energy is 3.40 eV (4.1 along b, 3.3 at 15° from a and 2.7 at 29° from c). The plasmon is given for light polarised in the direction in which the crystal conducts best. That polarisation's ε₁ first rises through zero at 3.58 eV, but with an ε₂ of 5.2 that is too damped to count as a plasmon. The lowest zero that is sharp, or has little loss, is the plasmon at 13.51 eV.", "Up to 8 eV, the mean ε₂ of the transitions between bands has a local peak of 44 at 0.4 eV. For light polarised in the direction in which the crystal conducts best, the ε₂ of the transitions between bands is already over 1 at 0.3 eV, the lowest energy that is looked at, so no onset is given. A clear window, in which it stays under 1 just above the plasmon, is looked for only where the plasmon lies under 5 eV.", "At 633 nm, by axis, ε is −6.7 + 12i along b, −5.1 + 14i at 48° from c and −1.6 + 9.1i at 35° from a. Depending on the polarisation, the reflectance runs from 45 to 59%, a contrast of 14 points.", "The absorption of a small sphere of it in water has no strong, clear peak between 0.5 and 5 eV, but rises to 67 μm² per μm³ by 5 eV. The sphere's plasmon needs ε₁ near −3.5 and a small ε₂.", "From 4.34 eV to 6.51 eV, ε₁ is negative for one polarisation and positive for another, and that is the widest of several such stretches. But to count as hyperbolic it has to be larger in size than ε₂ in both, and no such range is 0.05 eV wide. Within that stretch it comes nearest at 5.12 eV, where ε is −1.2 + 5.4i at 36° from c and 2.2 + 6.1i at 23° from a.", "The remaining notes are on the crystal's structure and ground state.", "The crystal lies 21 meV per atom above another structure of this formula, one from Alexandria in space group P2_1/c."]}, "run_times": {"this_property": ["r²SCAN single point with independent-particle optics (6 atoms, 512 k-points, 256-point k-mesh for the optics, 98 bands, k·p interpolation between the k-points): 2.6 min on 4 vCPUs (Intel Xeon)."]}}